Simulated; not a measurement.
{"formula": "Ga3Al11", "space_group": "Immm", "property": "plasma frequency and Fermi velocity", "method": {"name": "r²SCAN", "program": "The DFT code and BoltzTraP2 26.3.1", "known_error": "In our tests on 28 metals, its plasma frequencies missed the measured ones by 13% in the median and were mostly too high, most of all in the magnets Fe and FeSn, at 1.7 and 2.6 times the measured."}, "notes": ["BoltzTraP2 interpolated the bands from 2615 irreducible k-points. The sums over the Fermi surface are at 300 K, without spin–orbit coupling. The plasma frequency is Drude's, unscreened. All electrons are taken to have one mean free path λ, which isn't calculated. Correlations that make electrons heavier are left out."], "structure": {"cell": {"a": 3.803, "b": 11.081, "c": 11.757}, "sites": [["Ga", "2a", 0, 0, 0], ["Ga", "4i", 0, 0, 0.3089], ["Al", "2d", 0.5, 0, 0.5], ["Al", "4h", 0, 0.1707, 0.5], ["Al", "8l", 0, 0.3035, 0.1665], ["Al", "8l", 0, 0.3776, 0.3792]], "relaxed_in": "r²SCAN", "starting_structure": "a calculated one from the Alexandria database"}, "values": {"plasma_frequency_eV": 7.32, "rms_fermi_velocity_1e5_m_per_s": 10.2, "resistivity_times_mean_free_path_1e-16_ohm_m2": 10.1, "lowest_plasma_frequency_eV": 6.22, "highest_plasma_frequency_eV": 8.74, "resistivity_times_mean_free_path_along_best_axis_1e-16_ohm_m2": 7.55, "resistivity_times_mean_free_path_along_worst_axis_1e-16_ohm_m2": 13.1}, "ground_state": {"method": "r²SCAN", "program": "dft", "energy_above_hull_meV_per_atom": 145, "magnetic_order": "none"}, "notes_on_the_results": {"notes": ["The plasma frequency is 8.74 eV along a, 6.75 along b and 6.22 along c, with a root mean square of 7.32. On their own k-mesh, these sums have 0.35 states per eV and atom at the Fermi level.", "The resistivity times λ is 7.55 × 10⁻¹⁶ Ω m² along a, 11.5 along b and 13.1 along c, with a harmonic mean of 10.1."]}, "run_times": {"this_property": ["r²SCAN single point with band energies, 10 runs (14 atoms, 180 k-points): from 5 s (bands at 60 k-points) to 30 s (bands at 1,307 k-points) on 16 vCPUs (AMD EPYC), summing to 2.3 min.", "BoltzTraP2, band interpolation and Boltzmann transport, 5 runs (14 atoms, 11 bands): from 13 s (60 irreducible k-points) to 52 s (2,615 irreducible k-points) on 4 vCPUs (Intel Xeon), summing to 2.1 min.", "Together these used 46 vCPU-minutes."]}}